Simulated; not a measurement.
{"formula": "Ca3In2As4", "space_group": "Pnnm", "property": "point defect", "of": {"defect": "interstitial H"}, "method": {"name": "HSE06 supercell at one k-point, with the atoms held where r²SCAN+rVV10 left them after a search in PBEsol, and corrected for its size", "program": "VASP 6.6.1, with our DFT code for the band gap and the permittivities, our DFT code for the step to the valence-band top, and pydefect 0.10.1 for the correction", "known_error": "Hydrogen's levels were 0.09 eV from measured ones on average in eight semiconductors. Any check of this hybrid's levels against measurement, here or in the notes, used r²SCAN's step from the supercell's highest filled level to the valence-band top. None was repeated with the hybrid's own step, which is used here. That step is calculated in our DFT code, and is taken to be the same in VASP."}, "notes": ["Charges from +1 to −3 were calculated, in a supercell of 72 atoms whose images lie 10.9 Å apart. There, at one mean-value k-point, away from Γ, VASP relaxed 18 defect structures with PBEsol, and then, with r²SCAN+rVV10, the best at each charge that the defect held. A relaxation stops, often at its first step in the second functional, once it is predicted to gain under 4 meV more in the first or 8 meV in the second, and that gain is counted. One that runs out of steps may have up to 50 meV left. The size correction (after Kumagai and Oba) uses a static permittivity of 16 to 24 by axis.", "Only its likeliest places were calculated, so a lower one may have been missed. Only the nearest neighbours are listed, so longer bonds may be left out."], "caution": "The crystal's structure or ground state is in some doubt; see the notes after the results.", "structure": {"cell": {"a": 6.606, "b": 16.095, "c": 4.314}, "sites": [["Ca", "2a", 0, 0, 0], ["Ca", "4g", 0.2779, 0.1954, 0], ["In", "4g", 0.14, 0.4117, 0], ["As", "4g", 0.2289, 0.827, 0], ["As", "4g", 0.2576, 0.5708, 0]], "relaxed_in": "r²SCAN+rVV10", "starting_structure": "a calculated one from the Materials Project"}, "values": {"host_band_gap_eV": 0.88, "stable_charges": [1, -1], "transition_levels": [{"charges": "+1/-1", "above_valence_band_eV": 0.65, "below_conduction_band_eV": 0.23}]}, "ground_state": {"method": "r²SCAN+rVV10", "program": "our DFT code", "energy_above_hull_meV_per_atom": 0, "magnetic_order": "none"}, "notes_on_the_results": {"notes": ["VASP then ran HSE06 on four of the defect's structures and on the perfect cell, with the atoms held. Those are the states that were stable in r²SCAN or might become so, and the hybrid hasn't tested any other charge. The valence-band top is the perfect cell's highest level, moved by HSE06's own step from its k-point to the true top, and the gap of 0.9 eV is HSE06's by our DFT code. The step from the perfect cell's highest filled level to the valence-band top is 0.35 eV, by two HSE06 runs in our DFT code on r²SCAN+rVV10's structures: the perfect supercell at its one k-point, and the crystal's own cell on a k-mesh. Having only one k-point shifts that level, usually downwards through the exact exchange, and counting the step from it cancels that error.", "As the Fermi level rises through the gap, the defect's charge goes from +1 to −1. (+1/−1) lies 0.65 eV above the valence-band top and 0.23 eV below the conduction-band bottom. It takes more than one electron at once (negative U), and there the charge 0 lies 0.22 eV higher by a hydrogen-like estimate.", "Counting from the valence-band top, the study from r²SCAN+rVV10's energies, in the same gap, has (+1/−1) at 0.58 eV.", "At a charge of +1, it has 1 As at 1.57 Å. At a charge of −1, it has 3 Ca at 2.20 to 2.29 Å.", "In r²SCAN+rVV10 the lowest state at a charge of −1 came from the proton's own structure, and lies 0.57 eV below the best from the other starting structures.", "The remaining notes are on the crystal's structure and ground state.", "Learned potentials relaxed some other structures of this formula and put them higher, and DFT didn't calculate them, so one may still be lower.", "At its size, the gap in r²SCAN+rVV10 is typically 20 to 40% too narrow, by our tests, and can be under half the real one."]}, "run_times": {"this_property": ["Our DFT code, r²SCAN single point, 2 runs (18 atoms): 15 s (24 k-points) and 22 s (84 k-points) on 4 vCPUs (AMD EPYC).", "Our DFT code, r²SCAN single point with band energies (18 atoms, 48 k-points, bands at 90 k-points): 24 s on 16 vCPUs (AMD EPYC).", "Our DFT code, r²SCAN single point with band energies (18 atoms, 48 k-points, bands at 4 k-points): 20 s on 4 vCPUs (AMD EPYC).", "Our DFT code, HSE06 single point with band energies (18 atoms, 32 k-points, bands at 1 k-point): 1.9 min on 32 vCPUs (Intel Xeon).", "Our DFT code, r²SCAN single point with band energies (18 atoms, 64 k-points, bands at 4 k-points): 21 s on 4 vCPUs (AMD EPYC).", "Our DFT code, r²SCAN DFPT Γ-point phonons, permittivity and Born charges with their ground state (18 atoms, 84 k-points, further k-points of its own for the field's response): 8.8 min on 16 vCPUs (Intel Xeon).", "pydefect, finite-size charge corrections, 24 runs: 2 to 3 s each on 4 vCPUs, summing to 54 s.", "Our DFT code, HSE06 single point of the perfect supercell for the step to the valence-band top (72 atoms, 1 k-point): 40 s on 16 vCPUs (Intel Xeon).", "Our DFT code, HSE06 single point with band edges for the step to the valence-band top (18 atoms, 48 k-points): 41 s on 16 vCPUs (Intel Xeon).", "Its runs, timed or not, include those on the perfect crystal, and the semilocal search for the defect's structures."]}}